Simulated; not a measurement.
{"formula": "HoPdBi", "space_group": "F-43m", "property": "point defect", "of": {"defect": "C on Bi's site"}, "method": {"name": "HSE06 supercell at one k-point, with the atoms held where r²SCAN left them after a search in PBEsol, and corrected for its size", "program": "VASP 6.6.1, with our DFT code for the band gap and the permittivities, and pydefect 0.10.1 for the correction", "known_error": "Only two deep acceptors' levels were checked, which were 0.06 and 0.13 eV deeper than measured; those tests had no host whose gap r²SCAN closes."}, "notes": ["This method can miss carriers that trap themselves on low-spin Co in its oxides, so it may miss one on Pd here, and a shallow level may in truth be deep.", "A shallow level's depth isn't the hybrid's own, since the model takes its mass and permittivity from the study in r²SCAN.", "The remaining notes are on the crystal's structure and ground state.", "Ho is calculated as trivalent, with its 4f electrons held in the core, so their moment and levels are left out. Its PAW file is pslibrary's, regenerated with an added f projector that was set by agreement with VASP.", "The ground state's values with spin–orbit coupling are our DFT code's without it, plus the changes that VASP finds in r²SCAN, since our DFT code can't add it with our PAW files that hold 4f electrons in the core."], "caution": "Some of these results are doubtful; see the notes after them.", "values": {"host_band_gap_eV": 0.14, "stable_charges": [0, -1], "transition_levels": [{"charges": "0/-1", "above_valence_band_eV": 0.0, "below_conduction_band_eV": 0.14, "kind": "shallow acceptor"}]}, "structure": {"cell": {"a": 6.65}, "sites": [["Ho", "4a", 0, 0, 0], ["Pd", "4c", 0.25, 0.25, 0.25], ["Bi", "4b", 0.5, 0.5, 0.5]], "relaxed_in": "r²SCAN", "starting_structure": "a calculated one from the Materials Project"}, "ground_state": {"method": "r²SCAN", "program": "our DFT code", "energy_above_hull_meV_per_atom": 0, "magnetic_order_without_4f_moments": "none"}, "notes_on_the_results": {"notes": ["Charges from +1 to −1 were calculated, in a supercell of 48 atoms whose images lie 11.5 Å apart. There, at one mean-value k-point, away from Γ, VASP relaxed nine defect structures with PBEsol, and then, with r²SCAN, the best at each charge that the defect held. A relaxation stops, often at its first step in the second functional, once it is predicted to gain under 4 meV more in the first or 8 meV in the second, and that gain is counted. One that runs out of steps may have up to 50 meV left. The size correction (after Kumagai and Oba) uses a static permittivity of 20, from our DFT code's perturbation theory with r²SCAN. That functional gives this crystal next to no gap, so the permittivity is a rough one, from a coarse k-mesh that avoids the points of high symmetry.", "VASP then ran HSE06 on two of the defect's structures and on the perfect cell, with the atoms held. Those are the states that were stable in r²SCAN or might become so, and the hybrid hasn't tested any other charge. The valence-band top is the perfect cell's highest level, moved by r²SCAN's step from its k-point to the true top, and the gap of 0.1 eV is HSE06's by our DFT code. Spin–orbit coupling is left out, and may narrow that gap by up to about 1 eV. The 4f electrons of Ho are held in the core, so any band edge, level or trapping that they would bring is left out.", "As the Fermi level rises through the gap, the defect's charge goes from 0 to −1. (0/−1) is shallow: no deeper state of its hole was found, and a hydrogen-like model with a calculated band mass of 0.24 free-electron masses binds it by under 0.01 eV. No positive state was found to be stable in the gap.", "Counting from the valence-band top, the study from r²SCAN's energies, in the same gap, has (0/−1) shallow, under 0.01 eV from the valence-band top by a hydrogen-like model.", "At a charge of −1, it has 3 Ho at 2.44 to 2.47 Å and 3 Pd at 2.76 to 2.82 Å, where Bi had 4 Pd at 2.88 Å and 6 Ho at 3.33 Å (of which 3 Ho are now 3.99 to 4.05 Å away and 1 Pd is now 4.05 Å away), and lies 1.1 Å off the site.", "In HSE06 some of the charge is in a band at a charge of 0, so that state is left out.", "These further numbers aren't settled. A state at a charge of 0 isn't counted, since some of the charge is in a band. If it is counted, then by HSE06's own states, at 0 and −1, (0/−1) lies 0.39 eV inside the valence band. The energy of so spread a hole depends on the cell. At its one k-point, the perfect crystal's highest filled level lies 0.62 eV below the valence-band top, and the hole gains up to 0.11 eV by exchange with itself.", "With so narrow a gap in r²SCAN the bands are far from parabolic, so the band mass is rough, and so is a shallow level's depth. Only the nearest neighbours are listed, so longer bonds may be left out.", "In r²SCAN the crystal's bands meet or nearly do, so its step to the valence-band top is rough.", "The remaining notes are on the crystal's structure and ground state.", "The ground state's bands, in r²SCAN, touch or overlap only slightly, and that functional can close a real gap."]}, "run_times": {"this_property": ["Our DFT code, r²SCAN single point, 2 runs (3 atoms): 5 s (5×5×5 k-mesh) and 10 s (14×14×14 k-mesh) on 4 vCPUs (AMD EPYC).", "Our DFT code, HSE06 single point (3 atoms, 6×6×6 k-mesh): 10 s on 16 vCPUs (AMD EPYC).", "Our DFT code, HSE06 single point with band energies, 3 runs (3 atoms, 6×6×6 k-mesh, bands at 2 k-points): 25 to 27 s each on 16 vCPUs (AMD EPYC), summing to 77 s.", "Our DFT code, r²SCAN single point with band energies (3 atoms, 6×6×6 k-mesh, bands at 4 k-points): 7 s on 4 vCPUs (AMD EPYC).", "Our DFT code, r²SCAN DFPT permittivity and Born charges with their ground state (3 atoms, 5×5×5 k-mesh): 34 s on 4 vCPUs (AMD EPYC).", "Our DFT code, r²SCAN DFPT Γ-point phonons with their ground state (3 atoms, 5×5×5 k-mesh): 57 s on 4 vCPUs (AMD EPYC).", "pydefect, finite-size charge corrections, 8 runs: 2 s each on 4 vCPUs (AMD EPYC), summing to 16 s.", "Its runs, timed or not, include those on the perfect crystal, and the semilocal search for the defect's structures."]}}